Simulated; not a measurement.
{"material": "amorphous Ge₃₆Si₅Se₅₉", "family": "infrared chalcogenide glasses", "design": {"base": "Se", "second": "Ge", "second_percent": 36, "third": "Si", "third_percent": 5, "fourth": null, "fourth_percent": 0}, "nominal_atomic_percent": {"Ge": 36.0, "Se": 59.0, "Si": 5.0}, "method": "One cell of this glass, which learned potentials quenched from the melt and DFT then relaxed. One cell's values scatter about the glass's. The melts were cooled under a load, which was chosen to bring six trial glasses near their measured densities. So fast a quench leaves more disorder than a real glass has, and the composition may really crystallise or unmix. VASP then calculated the cells in r²SCAN+rVV10 at one k-point, without spin. A cell counts as relaxed if no force is over 0.15 eV/Å. A learned potential proposes how the ions follow a strain or a field, and directions in which it slides are pinned. That can leave one cell's modulus a fifth too high. The moduli are Voigt's averages, an upper bound. Neighbours are counted within 0.4 Å of the sum of their covalent radii but not across four-membered rings, and their means are over the atoms. The mean bond length averages each kind of bond's median. The formation energy is from the elements' crystals and molecules, whose runs had their own cutoff and k-meshes, with no correction. The electrons' responses are plain r²SCAN's. The spectrum is of independent electrons on a finer mesh, with the empty bands raised by HSE06's shift. Tauc's line is fitted where α is 100,000 to 400,000 per cm. The index is at 1550 nm, from that spectrum alone. The index leaves out the defects' absorption, below the Tauc gap or under 0.25 eV in r²SCAN. A nearly gapless cell's index can be a fifth from the others'.", "check_against_measurements": {"summary": "Against measurements on chalcogenide films and glasses, this method's mean error, and its root-mean-square error in a change, were: density 3% low and 4% (32 cases, and 1 with no value); Young's modulus 14% low and 20% (32 cases); index 7% high and 11% (18 cases); dielectric constant κ 4% high and 24% (8 cases, and 2 with no value); Tauc gap 22% low and 29% (27 cases). Over amorphous materials of all sorts, they were 1% high and 2% for 50 bond lengths, and 1% high and 13% for 53 coordination numbers. Between like materials the Tauc gap did no better than predicting no change. There were too few cases to judge dielectric constant κ. No formation energy or thermal conductivity was compared.", "properties": {"density": {"bar": "met", "least_change_taken_as_resolved": "10%"}, "Young's modulus": {"bar": "missed, with an error in a change of 20%, against a bar of 13% and 44% for predicting no change", "least_change_taken_as_resolved": "22%"}, "refractive index": {"bar": "missed, with an error in a change of 11%, against a bar of 3.5% and 22% for predicting no change", "least_change_taken_as_resolved": "13%"}, "mean bond length": {"bar": "missed, with an error in a change of 2.7% among films, against a bar of 2% and 22% for predicting no change", "least_change_taken_as_resolved": "4%"}, "mean coordination number": {"bar": "missed, with an error in a change of 13% (15% among films), against a bar of 10% and 69% for predicting no change", "least_change_taken_as_resolved": "17%"}}, "failed": {"Tauc gap, between like materials": "an error in a change of 29%, against a bar of 9% and 24% for predicting no change"}}, "atoms_in_the_cell": {"Ge": 36, "Se": 59, "Si": 5}, "density_g_per_cm3": 4.262, "youngs_modulus_gpa": 17.606, "mean_coordination": 2.78, "mean_bond_length_angstrom": 2.423, "formation_energy_ev_per_atom": -0.196, "bulk_modulus_gpa": 14.104, "shear_modulus_gpa": 6.814, "failures": [], "structure_from_the_learned_potential": {"cubic_cell_side_angstrom": 14.181, "positions_angstrom": {"Ge": [[11.297, 13.364, 13.034], [9.407, 6.202, 2.145], [6.286, 12.43, 7.053], [5.206, 2.345, 0.996], [0.548, 6.809, 5.259], [8.087, 1.083, 1.058], [11.942, 4.947, 4.344], [10.547, 13.486, 2.614], [6.076, 12.64, 12.471], [4.141, 13.15, 14.081], [1.465, 5.925, 2.984], [3.941, 9.883, 13.246], [12.901, 6.731, 10.81], [7.325, 11.879, 3.854], [10.096, 4.752, 8.978], [8.469, 11.376, 12.401], [0.932, 4.402, 12.409], [3.429, 5.346, 9.921], [4.601, 1.487, 7.913], [2.453, 2.757, 1.378], [8.22, 9.314, 5.531], [7.051, 6.932, 8.198], [3.098, 4.067, 5.863], [12.16, 1.211, 4.917], [0.982, 10.315, 3.992], [12.47, 7.982, 3.026], [5.943, 13.78, 10.146], [11.913, 3.278, 11.112], [6.991, 8.311, 0.317], [1.671, 13.223, 13.463], [8.33, 11.096, 9.441], [7.971, 4.985, 13.604], [0.558, 9.89, 0.333], [3.565, 7.679, 6.473], [5.115, 4.811, 4.447], [11.668, 9.777, 9.87]], "Se": [[12.858, 4.074, 13.107], [12.832, 3.298, 5.787], [6.265, 2.06, 6.299], [7.888, 13.515, 8.559], [1.558, 2.844, 10.701], [7.108, 2.573, 2.576], [10.377, 11.2, 0.177], [12.912, 11.029, 3.941], [9.739, 4.448, 3.733], [12.776, 11.214, 11.493], [4.385, 7.654, 10.145], [10.232, 5.798, 14.178], [8.036, 12.898, 1.771], [1.412, 13.284, 11.054], [9.366, 13.468, 11.537], [1.288, 9.032, 6.02], [12.543, 4.606, 9.184], [1.231, 6.391, 11.189], [1.991, 12.418, 4.379], [9.902, 0.893, 4.483], [12.471, 0.995, 10.698], [4.493, 7.676, 14.051], [10.303, 8.691, 11.526], [5.318, 1.887, 10.135], [4.42, 0.169, 1.896], [6.579, 10.15, 7.582], [9.185, 11.616, 5.247], [13.198, 13.865, 6.445], [2.474, 2.074, 7.138], [6.723, 1.477, 13.36], [4.562, 4.601, 12.077], [3.973, 6.983, 4.162], [10.442, 1.065, 0.711], [5.671, 13.216, 4.923], [9.495, 3.164, 7.317], [6.553, 9.696, 3.646], [12.328, 6.896, 5.715], [9.567, 6.947, 8.444], [12.876, 8.438, 14.177], [1.727, 3.587, 3.879], [7.066, 5.675, 5.84], [1.804, 5.806, 7.125], [0.533, 1.169, 13.836], [4.349, 11.064, 1.029], [10.453, 10.893, 8.208], [4.293, 13.2, 8.301], [1.731, 8.955, 2.196], [7.447, 7.097, 12.182], [13.447, 0.523, 3.01], [5.027, 10.687, 11.352], [10.032, 8.318, 2.935], [7.041, 6.19, 1.699], [1.963, 4.931, 0.307], [13.029, 5.545, 2.32], [13.294, 8.358, 8.981], [14.16, 12.143, 0.64], [6.628, 4.69, 9.211], [1.732, 9.808, 12.468], [9.571, 3.689, 11.085]], "Si": [[13.965, 13.025, 4.479], [7.332, 3.868, 7.241], [0.431, 1.076, 11.544], [5.198, 6.721, 12.012], [11.592, 9.921, 12.95]]}}, "structure_relaxed_by_dft": {"cubic_cell_side_angstrom": 14.242, "positions_angstrom": {"Ge": [[11.163, 12.954, 12.975], [9.545, 6.29, 2.224], [5.932, 12.351, 7.006], [5.187, 2.458, 1.257], [0.648, 6.889, 5.239], [8.172, 1.172, 1.286], [12.058, 4.984, 4.377], [10.735, 13.671, 2.511], [6.057, 13.651, 12.673], [4.181, 13.336, 0.032], [1.505, 6.054, 2.93], [4.327, 10.0, 13.38], [12.917, 6.791, 10.884], [7.495, 11.839, 3.828], [10.092, 4.707, 9.011], [7.514, 11.657, 13.358], [0.913, 4.561, 12.334], [4.001, 5.123, 9.831], [4.384, 1.373, 7.843], [2.47, 3.015, 1.287], [7.935, 9.232, 5.548], [7.051, 6.931, 8.225], [3.082, 4.119, 5.823], [12.259, 1.222, 4.916], [1.084, 10.405, 3.868], [12.588, 8.033, 3.136], [5.12, 13.453, 10.255], [11.984, 3.288, 11.153], [7.234, 8.309, 0.324], [1.776, 13.342, 13.529], [8.361, 11.11, 9.732], [8.132, 4.955, 13.814], [0.779, 9.957, 0.201], [3.654, 7.812, 6.441], [5.105, 4.838, 4.427], [11.637, 9.861, 9.95]], "Se": [[12.947, 4.127, 13.132], [12.923, 3.314, 5.816], [6.093, 2.055, 6.279], [7.385, 13.269, 8.704], [1.541, 2.925, 10.71], [7.133, 2.636, 2.804], [10.72, 11.056, 0.391], [13.059, 11.079, 3.844], [9.854, 4.495, 3.776], [12.838, 11.25, 11.592], [4.508, 7.573, 10.275], [10.339, 6.014, 0.042], [8.206, 13.018, 1.778], [1.501, 13.423, 11.117], [9.03, 12.796, 11.624], [1.376, 9.145, 5.933], [12.53, 4.595, 9.186], [1.119, 6.484, 11.018], [2.055, 12.522, 4.247], [10.009, 0.812, 4.539], [12.564, 1.011, 10.784], [4.673, 7.733, 14.229], [10.326, 8.765, 11.652], [5.04, 1.65, 10.076], [4.265, 0.325, 2.045], [6.021, 10.019, 7.177], [9.255, 11.365, 5.276], [13.34, 13.905, 6.384], [2.311, 2.306, 7.162], [6.744, 1.611, 13.6], [4.63, 4.546, 12.189], [4.054, 7.048, 4.117], [10.432, 1.245, 0.697], [5.894, 13.242, 4.802], [9.403, 3.106, 7.375], [6.675, 9.691, 3.365], [12.462, 6.955, 5.73], [9.538, 6.919, 8.523], [13.247, 8.38, 14.064], [1.739, 3.678, 3.783], [7.05, 5.62, 5.853], [1.853, 5.895, 7.095], [0.641, 1.232, 13.901], [4.516, 11.229, 1.13], [10.486, 11.133, 8.39], [3.776, 13.321, 7.467], [1.879, 9.004, 2.124], [7.552, 6.938, 12.295], [13.545, 0.588, 2.968], [5.869, 10.43, 11.693], [10.167, 8.381, 3.056], [7.182, 6.213, 1.794], [1.926, 5.163, 0.178], [13.13, 5.6, 2.346], [13.285, 8.452, 9.068], [0.086, 12.175, 0.562], [6.648, 4.623, 9.291], [2.139, 9.988, 12.481], [9.632, 3.655, 11.151]], "Si": [[14.088, 13.107, 4.392], [7.224, 3.787, 7.246], [0.472, 1.146, 11.609], [5.278, 6.682, 12.18], [11.741, 9.852, 13.084]]}}, "run_times": ["melt and quench on a learned NEP in LAMMPS, and an anneal on PET-MAD-S 1.6, 6 runs (100 atoms): 1,373 to 1,543 s each on 4 vCPUs (AMD EPYC).", "r²SCAN+rVV10 relaxation in VASP, 6 runs (100 atoms): 387 to 2,736 s each on 16 vCPUs (AMD EPYC, Intel Xeon).", "r²SCAN response to a field in VASP, 4 runs (100 atoms): 1,198 to 2,202 s each on 16 vCPUs (AMD EPYC, Intel Xeon).", "r²SCAN+rVV10 force constants in VASP, 4 runs (100 atoms): 414 to 1,277 s each on 16 vCPUs (AMD EPYC, Intel Xeon).", "r²SCAN+rVV10 elastic constants in VASP, 6 runs (100 atoms): 524 to 1,778 s each on 16 vCPUs (AMD EPYC, Intel Xeon).", "HSE06 levels in VASP, 4 runs (100 atoms): 163 to 257 s each on 16 vCPUs (AMD EPYC, Intel Xeon).", "r²SCAN optical spectrum in VASP, 4 runs (100 atoms): 541 to 1,480 s each on 16 vCPUs (AMD EPYC)."]}